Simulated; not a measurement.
{"property": "core-level binding energies and their shifts (XPS)", "surface": "amorphous Al₂O₃ with 7.2 OH per nm²", "species": "What this step leaves on the surface.", "step": "First ligand exchange, on amorphous Al₂O₃ with 7.2 OH per nm²: InMe₃ binds at O–H and loses Me as CH₄", "equation": "O–H* + InMe₃ → O–InMe₂* + CH₄", "notation": "A star marks what is bound to the surface. Me is methyl.", "molecules": ["InMe₃, trimethylindium (TMIn)", "CH₄, methane"], "structure_from": "r²SCAN+rVV10 in our DFT code relaxed it, after a search with a learned potential. In that functional the step's energy is -2.38 eV, where a negative one is downhill. That doesn't show that the step occurs, and the product may have lower forms.", "series": ["Core levels after a step on several surfaces: InMe₃ binds at X–H and loses Me as CH₄, changing the surface", "Core levels after a step on amorphous Al₂O₃ with 7.2 OH per nm²: MMe₃ binds at O–H and loses Me as CH₄, changing the central atom M"], "slab": "The slab was cut from a glass that the learned potential PET-MAD-S 1.6 quenched from the melt, and that r²SCAN+rVV10 relaxed to zero stress. Its lower part is held, and carries three split water molecules. That potential placed the water, and annealed the slab, and r²SCAN+rVV10 then chose among several forms. Here its cell has 36 Al, 61 O, 19 H, In and 2 C in all, on 1.11 nm², which makes 0.90 of the added species per nm². This is one patch of 1.1 nm² of one glass, whose sites differ from each other and from other patches'. The clean face is metastable, as a rearranged form of a slab of 111 atoms lies about 1.0 eV lower in r²SCAN+rVV10.", "definition": "A binding energy is the energy that takes one electron out of that atom's core shell, with the other electrons relaxed and the nuclei held, as in the main line of an X-ray photoelectron spectrum (XPS). It counts from the clean face's vacuum level, with the substrate's own lines held where they are on the clean face, as spectra are aligned in practice. A measured spectrum counts from the sample's Fermi level, and so lies several eV lower, so it's the distances between the lines here, the substrate's included, that compare with one. A shift is this line less the other, so that a positive one is a higher binding energy. Its initial-state part is the change in the depth of the shell's Kohn–Sham level without a hole, and its final-state part is the rest, which is negative where the hole is better screened. Satellites, multiplets and vibrations are left out.", "method": "Plane-wave PAW DFT in VASP 6.6.1, in r²SCAN, HSE06 and PBEsol, all on that one structure, with a cutoff of 450 eV, real-space projectors, Gaussian smearing of 0.05 eV, the Γ point, and the Coulomb kernel cut off across the vacuum. The PAW files are Al_GW, O, H, In_d and C. Each energy is the difference of two self-consistent total energies, with and without the hole (ΔSCF). The hole is spherical and has no spin, and the rest of the core is frozen. The runs have no spin. The electron leaves the slab. Our own classical correction turns the thin slab, with a hole in every cell, into a thick solid with one hole. It treats the hole as a charge in a layered dielectric (after Komsa and Pasquarello, Phys. Rev. Lett. 110, 095505, 2013), whose permittivity is the slab's own answer to a field in r²SCAN. With a hole the bands' fillings are held, with few or no empty bands, so VASP's warnings of too few bands and of their order are expected. The energy is minimised until a step gains under 3 meV, or for at most 16 steps (twice, if those still gain over 30), in PBEsol from the ground state's orbitals, and then in each other functional from the last one's. That aims at the state which grows out of the ground state, though where the hole pulls an empty level down, electrons can drift into it. Charges are Bader's, from critic2, and count the hole's own. They're only a rough guide to a shift, since a hole makes its atom's basin swell, and the border between two atoms of one element moves easily. So a species' gain of Bader electrons overstates what the hole draws from the slab, most of all where its atom is bonded to the surface. A bond here is a distance within about 0.4 Å of the sum of two covalent radii.", "scale": "The calculation gives only differences, so each functional is made to match one measured line of each element, which no shift depends on: In 3d5/2 at 443.9 eV from the Fermi level in indium (as given by the X-Ray Data Booklet), with HSE06 made to match r²SCAN on InMe3 gas instead; C 1s at 290.84 eV in CH4 gas (as given by Wang and Chong, 2025); O 1s at 539.9 eV in H2O gas (as given by Ozaki et al., 2016); Al 2p3/2 at 72.7 eV from the Fermi level in aluminium (as given by Preobrajenski et al., 2021), with HSE06 made to match r²SCAN on AlCl3 gas instead. ", "known_errors": "Our lab check was on OH, water and small molecules on oxides, half of them on TiO₂. r²SCAN missed 14 measured shifts between two lines of one element in one sample by 0.30 eV on average, or 11% of their mean size (HSE06 by 0.31 eV and PBEsol by 0.29 eV), and by 1.1 at most, and had the right sign in 14 of the 14 of 0.2 eV or more. It missed 4 distances between lines of unlike elements by 0.34 eV on average, or 0.16% (HSE06 by 0.26 eV and PBEsol by 0.53 eV), and by 0.5 at most. That met our own marks. It had no case like this one, with such a species on this sort of substrate, so these values' errors may be larger. The scale of In and Al is set in a metallic crystal, and carries over to other materials less well. On such scales r²SCAN's binding energies of gases were off from measurements by -0.1 to +0.1 eV for Sn, -1.2 to -0.3 eV for Ti, -1.1 to -0.3 eV for Cr, +0.3 to +0.4 eV for Fe and +0.2 to +0.9 eV for Co (at most 0.3%), and no other element was tested. A distance between such a line and another element's has that error too, and shifts between like compounds should be surer. On the molecules by which we chose the PAW files, r²SCAN's shifts differed on average from those of all-electron PySCF, whose whole core relaxes, by 0.04 eV for In (2%; 3 molecules; 0.08 eV in the final-state part alone), 0.05 eV for C (1%; 10 molecules; 0.03 eV in the final-state part alone), 0.03 eV for O (2%; 8 molecules; 0.05 eV in the final-state part alone) and 0.15 eV for Al (6%; 6 molecules; 0.09 eV in the final-state part alone). In tests on a few insulators and semiconductors, a line moved by 0.03 eV on average and 0.16 at most with the holes twice as far apart, at the same coverage (21 holes, in PBEsol); by 0.03 eV on average and 0.10 at most with a thicker slab (9 holes, in PBEsol); by 0.01 eV on average and 0.08 at most with a finer k-mesh (15 holes, in PBEsol); by 0.03 eV on average and 0.13 at most with a cutoff of 600 eV and exact projectors (9 holes, in r²SCAN). Between our thin slabs of one compound, the distance of the substrate's own lines from each other varies by up to about 0.4 eV (0.7 in SrTiO₃). No shift of a surface species from a free molecule was checked against measurements, and such a one also has the error of the face's vacuum level. The lines are for this coverage, and include the field of the species in the other cells. In three PBEsol tests outside metals, a quarter of the coverage moved a line by 0.14 to 0.37 eV, or 14 to 27% of the species' change to the vacuum level. A line also depends on its structure: bonds 0.02 Å shorter moved one molecule's Hf 4f by 0.22 eV.", "substrate": {"about": "Its own lines are of a hole on one atom near the clean slab's middle, which is only 5 Å under its outermost atoms, moved by their initial-state shifts to the mean of that element's atoms there.", "binding_energy_eV": {"Al 2p3/2": {"r²SCAN": 79.2, "HSE06": 79.16, "PBEsol": 78.93}, "O 1s": {"r²SCAN": 536.03, "HSE06": 535.99, "PBEsol": 536.04}}, "standard_deviation_of_those_atoms'_levels_in_r²SCAN_eV": {"Al": 0.38, "O": 0.44}, "electronic_permittivity_in_the_slab's_middle_in_r²SCAN": 2.8, "change_of_the_vacuum_level_from_the_clean_face's_in_r²SCAN_eV": -0.45}, "lines": [{"line": "In 3d5/2", "atom": "In1", "which_is": "In in C2H6In, bonded to 2 C, and to 2 O of the surface", "atoms_like_it_with_itself": 1, "bond_lengths_ang": {"C": [2.14, 2.15], "surface O": [2.18, 2.23]}, "height_over_the_clean_face's_outermost_heavy_atom_ang": -0.1, "binding_energy_eV": {"r²SCAN": 450.22, "HSE06": 450.24, "PBEsol": 450.12}, "shifts": [{"from": "free InMe3's In bonded to 3 C", "eV": {"r²SCAN": -0.28, "HSE06": -0.25, "PBEsol": -0.38}, "initial-state_part_in_r²SCAN_eV": 0.56, "final-state_part_in_r²SCAN_eV": -0.84}], "in_r²SCAN": {"bader_charge_without_and_with_the_hole_e": [1.4, 1.8], "species'_gain_of_bader_electrons_with_the_hole": 0.22, "correction_for_the_hole's_images_already_included_eV": 2.95}}, {"line": "C 1s", "atom": "C2", "which_is": "C in C2H6In, bonded to 3 H and In", "atoms_like_it_with_itself": 1, "bond_lengths_ang": {"H": [1.09, 1.09, 1.09], "In": [2.14]}, "height_over_the_clean_face's_outermost_heavy_atom_ang": 0.2, "binding_energy_eV": {"r²SCAN": 288.82, "HSE06": 288.87, "PBEsol": 288.87}, "shifts": [{"from": "free InMe3's C bonded to 3 H and In", "eV": {"r²SCAN": -0.53, "HSE06": -0.52, "PBEsol": -0.6}, "initial-state_part_in_r²SCAN_eV": 0.39, "final-state_part_in_r²SCAN_eV": -0.92}], "in_r²SCAN": {"bader_charge_without_and_with_the_hole_e": [-0.41, -1.24], "species'_gain_of_bader_electrons_with_the_hole": 0.15, "correction_for_the_hole's_images_already_included_eV": 2.98}}, {"line": "C 1s", "atom": "C3", "which_is": "C in C2H6In, bonded to 3 H and In", "atoms_like_it_with_itself": 1, "bond_lengths_ang": {"H": [1.09, 1.09, 1.09], "In": [2.15]}, "height_over_the_clean_face's_outermost_heavy_atom_ang": 0.8, "binding_energy_eV": {"r²SCAN": 289.5, "HSE06": 289.57, "PBEsol": 289.53}, "shifts": [{"from": "free InMe3's C bonded to 3 H and In", "eV": {"r²SCAN": 0.15, "HSE06": 0.18, "PBEsol": 0.06}, "initial-state_part_in_r²SCAN_eV": 0.97, "final-state_part_in_r²SCAN_eV": -0.82}], "in_r²SCAN": {"bader_charge_without_and_with_the_hole_e": [-0.38, -1.23], "species'_gain_of_bader_electrons_with_the_hole": 0.15, "correction_for_the_hole's_images_already_included_eV": 3.05}}, {"line": "O 1s", "atom": "O4", "which_is": "surface O bonded to H and Al, and to In of the species", "atoms_like_it_with_itself": 1, "bond_lengths_ang": {"H": [0.96], "Al": [1.9], "species In": [2.18]}, "height_over_the_clean_face's_outermost_heavy_atom_ang": -0.5, "binding_energy_eV": {"r²SCAN": 537.27, "HSE06": 537.24, "PBEsol": 537.25}, "shifts": [{"from": "the substrate's own line", "eV": {"r²SCAN": 1.24, "HSE06": 1.25, "PBEsol": 1.21}, "initial-state_part_in_r²SCAN_eV": 0.68, "final-state_part_in_r²SCAN_eV": 0.56}], "in_r²SCAN": {"bader_charge_without_and_with_the_hole_e": [-1.39, null], "correction_for_the_hole's_images_already_included_eV": 2.88}}, {"line": "Al 2p3/2", "atom": "Al5", "which_is": "surface Al bonded to 4 O", "atoms_like_it_with_itself": 1, "bond_lengths_ang": {"O": [1.77, 1.78, 1.79, 1.8]}, "height_over_the_clean_face's_outermost_heavy_atom_ang": -3.0, "binding_energy_eV": {"r²SCAN": 79.64, "HSE06": 79.62, "PBEsol": 79.4}, "shifts": [{"from": "the substrate's own line", "eV": {"r²SCAN": 0.44, "HSE06": 0.46, "PBEsol": 0.47}, "initial-state_part_in_r²SCAN_eV": 0.3, "final-state_part_in_r²SCAN_eV": 0.14}], "in_r²SCAN": {"bader_charge_without_and_with_the_hole_e": [2.48, 2.94], "correction_for_the_hole's_images_already_included_eV": 2.64}}, {"line": "O 1s", "atom": "O6", "which_is": "surface O bonded to 2 Al, and to In of the species", "atoms_like_it_with_itself": 1, "bond_lengths_ang": {"Al": [1.78, 1.84], "species In": [2.23]}, "height_over_the_clean_face's_outermost_heavy_atom_ang": -2.2, "binding_energy_eV": {"r²SCAN": 536.05, "HSE06": 536.02, "PBEsol": 536.09}, "shifts": [{"from": "the substrate's own line", "eV": {"r²SCAN": 0.02, "HSE06": 0.03, "PBEsol": 0.05}, "initial-state_part_in_r²SCAN_eV": 0.34, "final-state_part_in_r²SCAN_eV": -0.32}], "in_r²SCAN": {"bader_charge_without_and_with_the_hole_e": [-1.58, -0.92], "correction_for_the_hole's_images_already_included_eV": 2.73}}, {"line": "O 1s", "atom": "O7", "which_is": "surface O bonded to 2 Al", "atoms_like_it_with_itself": 1, "bond_lengths_ang": {"Al": [1.7, 1.72]}, "height_over_the_clean_face's_outermost_heavy_atom_ang": -4.8, "binding_energy_eV": {"r²SCAN": 534.7, "HSE06": 534.64, "PBEsol": 534.76}, "shifts": [{"from": "the substrate's own line", "eV": {"r²SCAN": -1.33, "HSE06": -1.35, "PBEsol": -1.28}, "initial-state_part_in_r²SCAN_eV": -1.24, "final-state_part_in_r²SCAN_eV": -0.09}], "in_r²SCAN": {"bader_charge_without_and_with_the_hole_e": [-1.64, -0.91], "correction_for_the_hole's_images_already_included_eV": 2.56}}], "agreement_of_the_functionals": {"shifts_whose_sign_they_agree_on": 5, "shifts_whose_sign_they_disagree_on": 0, "other_shifts_within_0.1_eV_of_zero_in_one_or_more": 2, "their_mean_span": "0.07 eV, or 13% of the shifts' mean size"}, "clean_face's_top_atoms'_binding_energies_in_r²SCAN_eV": ["O bonded to H and 2 Al, 1.3 Å deep: 537.32", "O bonded to H and 2 Al, 2.4 Å deep: 537.54", "Al bonded to 5 O, 1.4 Å deep: 79.40", "Al bonded to 5 O, 3.2 Å deep: 79.84", "O bonded to H and Al, 0.0 Å deep: 536.31", "O bonded to H and Al, 0.5 Å deep: 537.19", "O bonded to H and 3 Al, 2.9 Å deep: 537.35", "Al bonded to 6 O, 2.8 Å deep: 79.67", "O bonded to 3 Al, 2.8 Å deep: 535.97", "O bonded to 3 Al, 2.8 Å deep: 536.76", "Al bonded to 4 O, 3.0 Å deep: 79.31", "O bonded to 2 Al, 2.5 Å deep: 535.84"], "structure": {"about": "In Å, with z along the outward normal. The atoms with lines are numbered, and the rest of the species and the slab's nearest atoms follow.", "cell_ang": [[10.363, 0.0, 0.0], [-0.074, 10.699, 0.0], [0.0, 0.0, 24.0]], "atoms": ["In1 0.00 0.00 0.00", "C2 -2.11 0.15 0.27", "C3 1.84 0.70 0.86", "O4 -0.11 -2.14 -0.39", "Al5 1.78 0.42 -2.92", "O6 0.40 -0.39 -2.16", "O7 3.98 0.64 -4.75", "H 2.69 0.13 0.48", "H 1.80 0.60 1.94", "H 1.93 1.76 0.62", "H -2.36 -0.60 1.02", "H -2.47 1.13 0.58", "H -2.58 -0.11 -0.68", "H 0.50 -2.81 -0.07", "Al 2.76 -0.26 -5.53", "Al 4.81 2.08 -5.14", "O 1.74 2.17 -2.65", "O 3.30 -0.40 -2.44", "O 1.25 0.16 -4.62", "Al -0.34 -2.07 -2.28", "H 3.70 2.07 -0.21", "O -3.60 2.94 0.08", "H -2.22 -2.41 -0.99", "H 5.83 -0.71 0.17", "Al -0.63 -0.01 -4.49", "O -2.16 -2.35 -1.95", "O -0.43 -1.87 -4.14", "O 0.34 -3.83 -2.34", "O 6.14 1.23 -2.28", "O 3.15 -1.98 -5.02", "O 4.28 1.92 -0.96", "O 6.56 1.68 -5.00", "O 4.32 3.32 -4.01", "O 5.11 -0.92 -0.44", "O 2.79 0.03 -7.23", "H -3.28 3.81 0.32", "Al 3.84 -1.86 -3.37"]}, "run_times": ["the ground state of a slab in VASP, in PBEsol and then r²SCAN and then HSE06, with its answer to a field (119 atoms): 625 s on 16 vCPUs (Intel Xeon).", "a core hole of a slab in VASP, in PBEsol and then r²SCAN and then HSE06, 7 runs (119 atoms): 404 to 680 s each on 16 vCPUs (AMD EPYC, Intel Xeon)."]}